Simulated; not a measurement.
{"formula": "Rb2(O2)F6", "space_group": "P1", "property": "electric field gradients and quadrupole couplings", "method": {"name": "r²SCAN", "program": "dft", "known_error": "In our tests on 74 crystals, 83 quadrupole couplings of various elements lay typically 10% from the measured ones, and within 25% four times in five, though small ones can be far off."}, "notes": ["The gradients are for atoms at rest. Vzz is the tensor's principal value of largest size. A coupling is the size of eQVzz/h, for the isotope's tabulated quadrupole moment Q (Stone, IAEA, INDC(NDS)-0833, 2021). A site's number counts its element's sites in the structure's order.", "The remaining notes are on the crystal's structure and ground state.", "DFT overbinds the F₃⁻ ion. In our test of the free ion, F⁻ and F₂ bind by 1.03 eV in CCSD(T), but by 1.76 in r²SCAN and 1.24 in HSE06. So a crystal that holds it can seem more stable than it is, by about that difference for each ion. In our tests on three salts of Br₃⁻ and I₃⁻, which are measured from the solid halogens, r²SCAN and HSE06 differed by under 0.1 eV, against 0.6 to 0.7 for those of F₃⁻.", "The gap of a halide in r²SCAN is typically 25 to 35% too narrow, by our tests."], "caution": "The crystal's structure or ground state is in some doubt; see the notes after the results.", "structure": {"cell": {"a": 5.248, "b": 5.736, "c": 6.447, "alpha": 69.37, "beta": 89.7, "gamma": 87.97}, "sites": [["Rb", "1a", 0, 0, 0], ["Rb", "1a", 0.5001, 0.4174, 0.2389], ["O", "1a", 0.5581, 0.8075, 0.5992], ["O", "1a", 0.7231, 0.6569, 0.639], ["F", "1a", 0.0141, 0.2276, 0.3341], ["F", "1a", 0.0477, 0.9946, 0.5672], ["F", "1a", 0.5138, 0.9034, 0.272], ["F", "1a", 0.6054, 0.3709, 0.7162], ["F", "1a", 0.4992, 0.8604, 0.8616], ["F", "1a", 0.9934, 0.4797, 0.0686]], "relaxed_in": "r²SCAN", "starting_structure": "a calculated one from the Open Quantum Materials Database"}, "values": {"sites": {"Rb1": {"Vzz_1e21_V_per_m2": 3.19, "asymmetry": 0.42, "Vzz_axis": "at 55° to its shortest bond (to F)", "isotope": "87Rb", "quadrupole_coupling_size_MHz": 10.3, "highest_NQR_line_MHz": 5.3}, "Rb2": {"Vzz_1e21_V_per_m2": 4.39, "asymmetry": 0.5, "Vzz_axis": "along c", "isotope": "87Rb", "quadrupole_coupling_size_MHz": 14.2, "highest_NQR_line_MHz": 7.37}, "O1": {"Vzz_1e21_V_per_m2": -17.8, "asymmetry": 0.26, "isotope": "17O", "quadrupole_coupling_size_MHz": 11.0, "highest_NQR_line_MHz": 3.26}, "O2": {"Vzz_1e21_V_per_m2": -21.1, "asymmetry": 0.66, "isotope": "17O", "quadrupole_coupling_size_MHz": 13.0, "highest_NQR_line_MHz": 3.65}, "F1": {"Vzz_1e21_V_per_m2": 55.0, "asymmetry": 0.01}, "F2": {"Vzz_1e21_V_per_m2": 39.3, "asymmetry": 0.03}, "F3": {"Vzz_1e21_V_per_m2": 14.2, "asymmetry": 0.1}, "F4": {"Vzz_1e21_V_per_m2": 31.3, "asymmetry": 0.06}, "F5": {"Vzz_1e21_V_per_m2": 21.5, "asymmetry": 0.09}, "F6": {"Vzz_1e21_V_per_m2": 23.2, "asymmetry": 0.02}}}, "ground_state": {"method": "r²SCAN", "program": "dft", "energy_above_hull_meV_per_atom": 27, "magnetic_order": "none"}, "notes_on_the_results": {"notes": ["The remaining notes are on the crystal's structure and ground state.", "The crystal's relaxation moved far from the starting structure."]}, "run_times": {"this_property": ["r²SCAN single point with electric field gradients (10 atoms, 240 k-points): 9 s on 16 vCPUs (AMD EPYC)."]}}